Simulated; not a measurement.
{"formula": "LiNiPaSe3", "space_group": "P2_1/m", "property": "orbital make-up of the electronic states", "method": {"name": "r²SCAN, with Löwdin's projections of the states", "program": "our DFT code", "known_error": "In our tests on 61 crystals, our DFT code and VASP agreed within 0.05 eV on a centre and 1 point on a share nine times in ten, but another choice of orbitals often changes a share by 10 to 60% of itself, and typically moves a centre by 0.1 eV, or by 0.3 for an early metal's d and 0.7 for a metal's p."}, "notes": ["Our DFT code projects the states on free atoms' orbitals, made orthogonal by Löwdin's method, and our own script averages over energy, so counts and shares are approximate.", "A shell's centre is the mean energy of the middle 80% of its filled states, over all its element's atoms, and its marks are the means around their 10% and 90% points. Its count includes its share of the bonds, so a formally empty shell has one too.", "Energies are from the valence-band top, and states are counted down to −12 eV, or −17 for Pa 6d and Se 4p. A shell may have gaps between its marks, so its centre is a mean and needn't be a level. Weight in a distant band can pull a mark far out, and the centre too.", "In reality the 5f states of Pa are much changed by spin–orbit coupling and by correlation, which are left out, so their figures are only a rough guide.", "The shares of the highest filled and the lowest empty state are means over any states that are degenerate with them. Those within 0.3 eV can differ, since a flatter band nearby can outweigh that state.", "The rest of the states lies in shells that aren't named, such as most elements' outer s, or in no orbital, as between the atoms. Most metals' empty p shells aren't projected on, so their neighbours' counts and shares take in part of that weight.", "The d shell of Pa is wide enough to take in part of the neighbours' states, so its weight in the filled states can be too high.", "These states are calculated without spin–orbit coupling, which would split Se 4p.", "The remaining notes are on the crystal's structure and ground state.", "Few compounds of Pa have been made, so a missing competing phase is likelier than usual.", "With spin–orbit coupling a gap in r²SCAN is usually too narrow, so it needn't be nearer the real one than the gap without."], "caution": "The crystal's structure or ground state is in some doubt; see the notes after the results.", "structure": {"cell": {"a": 7.532, "b": 3.835, "c": 8.784, "beta": 97.88}, "sites": [["Li", "2e", 0.1479, 0.25, 0.1494], ["Ni", "2e", 0.5718, 0.25, 0.5779], ["Pa", "2e", 0.6719, 0.25, 0.2751], ["Se", "2e", 0.1017, 0.25, 0.841], ["Se", "2e", 0.2483, 0.25, 0.4745], ["Se", "2e", 0.5858, 0.25, 0.8495]], "relaxed_in": "r²SCAN", "starting_structure": "a calculated one from the Alexandria database"}, "values": {"filled_shells": {"Ni 3d": {"electrons_per_atom": 8.8, "centre_eV": -1.61, "lower_mark_eV": -3.8, "upper_mark_eV": -0.4}, "Pa 6d": {"electrons_per_atom": 2.8, "centre_eV": null, "lower_mark_eV": null, "upper_mark_eV": -1.2}, "Pa 5f": {"electrons_per_atom": 1.7, "centre_eV": -1.75, "lower_mark_eV": -3.9, "upper_mark_eV": -0.3}, "Se 4p": {"electrons_per_atom": 4.5, "centre_eV": -3.36, "lower_mark_eV": -5.2, "upper_mark_eV": -1.4}}, "shares_within_0.3_eV_of_the_valence_band_top_percent": {"Ni 3d": 62, "Se 4p": 16, "Pa 5f": 14, "Pa 6d": 5, "the rest": 2}, "shares_within_0.3_eV_of_the_conduction_band_bottom_percent": {"Pa 5f": 86, "Pa 6d": 6, "Ni 3d": 3, "Se 4p": 3, "the rest": 2}, "shares_of_the_highest_filled_state_percent": {"Ni 3d": 51, "Pa 5f": 29, "Se 4p": 14, "Pa 6d": 6, "the rest": 1}, "shares_of_the_lowest_empty_state_percent": {"Pa 5f": 92, "Pa 6d": 4, "Ni 3d": 2, "Se 4p": 1, "the rest": 1}}, "ground_state": {"method": "r²SCAN", "program": "our DFT code", "energy_above_hull_meV_per_atom": 28, "magnetic_order": "none"}, "notes_on_the_results": {"notes": ["Part of Pa 6d lies far down, among the s bands, which pull its lower mark down to −12.8 eV, and can pull its centre too, which comes out at −4.51 eV, so neither is given as a value.", "The remaining notes are on the crystal's structure and ground state.", "In r²SCAN, a gap as narrow as this crystal's is often half the real one, or less."]}, "run_times": {"this_property": ["Our DFT code, r²SCAN single point with density of states (12 atoms, 128 k-points, 840-point k-mesh for the density of states): 69 s on 16 vCPUs (Intel Xeon)."]}}